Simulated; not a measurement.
{"series": "Loss of SiMe3 from P(SiMe3)Z2 as a radical, in the gas", "what_changes": "the ligand Z, which stays", "about": "These values are gathered from the members' own records, and the series may have further members that aren't given here. A pair of members is compared in the methods that have both. The methods disagree on it if two put it in opposite orders, each by more than any stated margin, and it's otherwise too close to tell if one is within that margin. Signs are counted likewise. A percentage is null where the mean size is within the margin. Agreement between methods doesn't show that they're right.", "quantities": [{"quantity": "the reaction's enthalpy at 298 K, in kJ/mol", "methods_and_checks": ["Single points, in Gaussian bases, on PBE0-D3(BJ) structures, with shared vibrational and spin–orbit terms. CCSD(T) is in a triple-zeta basis, with MP2's correction to quadruple zeta. A member may never have been made. The check that follows covers only the members that are marked as within it. On 36 measured main-group bond enthalpies (nearly all to H, halogens or alkyls, and none of them to Ga or In), ωB97M-V is off by a mean of 10 kJ/mol (3.1%), and passes the marks that were set beforehand."], "members": [{"member": "PH2(SiMe3) (Z = H)", "note": "It's within the check.", "ωB97M-V": 322.6, "PBE0-D3(BJ)": 307.6, "r²SCAN-D4": 296.0, "ωB97M(2)": 319.5, "CCSD(T)": 312.0}, {"member": "PMe2(SiMe3) (Z = Me)", "note": "It's within the check.", "ωB97M-V": 305.8, "PBE0-D3(BJ)": 289.1, "r²SCAN-D4": 275.5, "ωB97M(2)": 303.7, "CCSD(T)": 298.6}, {"member": "P(SiMe3)3 (Z = SiMe3, trimethylsilyl)", "note": "It's within the check.", "ωB97M-V": 340.2, "PBE0-D3(BJ)": 324.6, "r²SCAN-D4": 309.3, "ωB97M(2)": 337.7, "CCSD(T)": 332.3}, {"member": "P(SiMe3)Cl2 (Z = Cl)", "note": "It's within the check.", "ωB97M-V": 289.8, "PBE0-D3(BJ)": 272.5, "r²SCAN-D4": 259.1, "ωB97M(2)": 287.3, "CCSD(T)": 282.0}], "agreement": {"margin": 4.0, "all methods": {"on_each_member's_sign": {"agree": 4, "disagree": 0}, "on_each_pair's_order": {"agree": 6, "disagree": 0}}, "PBE0-D3(BJ) against ωB97M-V": {"on_each_member's_sign": {"agree": 4, "disagree": 0}, "on_each_pair's_order": {"agree": 6, "disagree": 0}, "mean_difference": -16.1, "mean_absolute_difference_as_percent_of_the_mean_size": 5.1, "mean_absolute_difference_in_changes_between_members_as_percent_of_their_mean_size": 4.8}, "r²SCAN-D4 against ωB97M-V": {"on_each_member's_sign": {"agree": 4, "disagree": 0}, "on_each_pair's_order": {"agree": 6, "disagree": 0}, "mean_difference": -29.6, "mean_absolute_difference_as_percent_of_the_mean_size": 9.4, "mean_absolute_difference_in_changes_between_members_as_percent_of_their_mean_size": 7.9}, "ωB97M(2) against ωB97M-V": {"on_each_member's_sign": {"agree": 4, "disagree": 0}, "on_each_pair's_order": {"agree": 6, "disagree": 0}, "mean_difference": -2.55, "mean_absolute_difference_as_percent_of_the_mean_size": 0.8, "mean_absolute_difference_in_changes_between_members_as_percent_of_their_mean_size": 1.8}, "CCSD(T) against ωB97M-V": {"on_each_member's_sign": {"agree": 4, "disagree": 0}, "on_each_pair's_order": {"agree": 6, "disagree": 0}, "mean_difference": -8.38, "mean_absolute_difference_as_percent_of_the_mean_size": 2.7, "mean_absolute_difference_in_changes_between_members_as_percent_of_their_mean_size": 6.1}}}, {"quantity": "the length of the bond that breaks, in Å", "methods_and_checks": ["Relaxed in PBE0-D3(BJ), in the DFT code. On 33 measured gas-phase bond lengths, PBE0-D3(BJ) is off by a mean of 0.009 Å (0.5%), and passes the marks that were set beforehand."], "members": [{"member": "PH2(SiMe3) (Z = H)", "PBE0-D3(BJ)": 2.267}, {"member": "PMe2(SiMe3) (Z = Me)", "PBE0-D3(BJ)": 2.259}, {"member": "P(SiMe3)3 (Z = SiMe3, trimethylsilyl)", "PBE0-D3(BJ)": 2.252}, {"member": "P(SiMe3)Cl2 (Z = Cl)", "PBE0-D3(BJ)": 2.297}]}]}